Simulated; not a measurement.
{"formula": "Ba6Pd2I3Cl", "space_group": "C2/m", "property": "Bader charges", "method": {"name": "r²SCAN+rVV10, with Bader's analysis of the density", "program": "our DFT code", "known_error": "In our tests on over 100 crystals, our DFT code's and VASP's mean charges of an element differed by 0.01 e in the median, and by about 0.3 e at most, in perchlorates, where our DFT code's match a calculation with all the electrons."}, "notes": ["A Bader charge is not an oxidation state: in a salt it's usually smaller, and in an alloy it also counts how the atoms share the space.", "Our own script averages the atoms' charges, and gives any maximum of the density on a bond between two like atoms of a non-metal or metalloid to those atoms.", "Electrons between the atoms, as in an electride, count as an atom's unless the density has a maximum there.", "The values leave out spin–orbit coupling.", "The remaining notes are on the crystal's structure and ground state.", "Without a U, r²SCAN+rVV10 can turn an insulating oxide or halide with moments into a metal."], "caution": "The crystal's structure or ground state is in some doubt; see the notes after the results.", "structure": {"cell": {"a": 8.004, "b": 13.828, "c": 8.923, "beta": 107.26}, "sites": [["Ba", "4i", 0.2218, 0, 0.2053], ["Ba", "8j", 0.2421, 0.3267, 0.2075], ["Pd", "4g", 0, 0.1673, 0], ["I", "2c", 0, 0, 0.5], ["I", "4h", 0, 0.3382, 0.5], ["Cl", "2b", 0, 0.5, 0]], "relaxed_in": "r²SCAN+rVV10", "starting_structure": "a calculated one from the Alexandria database"}, "values": {"mean_charges_e": {"Ba": 1.22, "Pd": -1.88, "I": -0.88, "Cl": -0.91}, "mean_basin_volumes_Å3": {"Ba": 31.5, "Pd": 44.9, "I": 53.1, "Cl": 33.7}}, "ground_state": {"method": "r²SCAN+rVV10", "program": "our DFT code", "energy_above_hull_meV_per_atom": 19, "magnetic_order": "ferromagnetic", "kind_of_order_is_decided_in_this_method": false}, "notes_on_the_results": {"notes": ["The remaining notes are on the crystal's structure and ground state.", "The magnetic order is undecided, since a rougher run with opposed spins, which are slight within the atomic spheres, ended near or below parallel spins and wasn't followed up. DFT often gives a metal weak moments that the real one lacks, so this one's may not be real."]}, "run_times": {"this_property": ["Our DFT code, r²SCAN+rVV10 single point with Bader charges (12 atoms, 192 k-points, spin-polarised): 2.9 min on 16 vCPUs (Intel Xeon)."]}}